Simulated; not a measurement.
{"formula": "ScAl2", "space_group": "Fd-3m", "property": "formation and cohesive energy", "units": {"formation energy": "eV per atom", "cohesive energy": "eV per atom"}, "notes": ["These energies are for 0 K, without zero-point motion, and without spin–orbit coupling unless their method names it.", "The starting structure is a calculated one from the Materials Project, with 6 atoms in the primitive cell.", "A method without structure_from relaxed the crystal itself. Its time sums all of its runs on this crystal, with any search of magnetic orders. A method with structure_from starts from that ground state, whose runs its time leaves out, and so does one with relaxed_again_from, which then relaxes the crystal by its own method. Runs on elements and free atoms, which many crystals share, are mostly left out too. Machines differ, so like runs' times can differ severalfold. K-points are counted before symmetry."], "calculated": {"learned potentials": [{"method": "MACE-MPA-0 (a learned potential that was trained on PBE), at its own relaxed structure and not DFT's", "program": "UPET 0.3.1; MACE 0.3.16; ASE 3.30", "values": {"formation energy": -0.489}, "vCPU_hours": 0.45, "longest_run": "The learned potentials MACE-MPA-0, PET-MAD, PET-OMat and PET-OMATPES, relaxation in each (12 atoms): 46 s on 4 vCPUs (AMD EPYC)", "time_is_shared_with": ["PET-MAD", "PET-OMATPES", "PET-OMat"]}, {"method": "PET-MAD (a learned potential that was trained on r²SCAN), at its own relaxed structure and not DFT's", "program": "UPET 0.3.1; MACE 0.3.16; ASE 3.30", "values": {"formation energy": -0.538}, "vCPU_hours": 0.45, "longest_run": "The learned potentials MACE-MPA-0, PET-MAD, PET-OMat and PET-OMATPES, relaxation in each (12 atoms): 46 s on 4 vCPUs (AMD EPYC)", "time_is_shared_with": ["PET-OMATPES", "PET-OMat", "MACE-MPA-0"]}, {"method": "PET-OMat (a learned potential that was trained on PBE), at its own relaxed structure and not DFT's", "program": "UPET 0.3.1; MACE 0.3.16; ASE 3.30", "values": {"formation energy": -0.496}, "vCPU_hours": 0.45, "longest_run": "The learned potentials MACE-MPA-0, PET-MAD, PET-OMat and PET-OMATPES, relaxation in each (12 atoms): 46 s on 4 vCPUs (AMD EPYC)", "time_is_shared_with": ["PET-MAD", "PET-OMATPES", "MACE-MPA-0"]}, {"method": "PET-OMATPES (a learned potential that was trained on r²SCAN), at its own relaxed structure and not DFT's", "program": "UPET 0.3.1; MACE 0.3.16; ASE 3.30", "values": {"formation energy": -0.525}, "vCPU_hours": 0.45, "longest_run": "The learned potentials MACE-MPA-0, PET-MAD, PET-OMat and PET-OMATPES, relaxation in each (12 atoms): 46 s on 4 vCPUs (AMD EPYC)", "time_is_shared_with": ["PET-MAD", "PET-OMat", "MACE-MPA-0"]}], "the local density approximation": [{"method": "LDA", "program": "our DFT code", "notes": ["Its PAW files were made for PBE, and in tests two programs' LDA formation energies typically differed by 0.01 eV per atom, and by 0.02 in oxides."], "values": {"formation energy": -0.506}, "vCPU_hours": 0.083, "longest_run": "Our DFT code, LDA single point (12 atoms, 216 k-points, spin-polarised, light settings): 10 s on 4 vCPUs (Intel Xeon)"}], "GGAs": [{"method": "AM05", "program": "VASP 6.6.1", "values": {"formation energy": -0.486}}, {"method": "BLYP", "program": "our DFT code", "values": {"formation energy": -0.49}, "vCPU_hours": 0.087, "longest_run": "Our DFT code, BLYP single point (12 atoms, 256 k-points, spin-polarised, light settings): 10 s on 4 vCPUs (Intel Xeon)"}, {"method": "PBE", "program": "VASP 6.6.1", "values": {"formation energy": -0.486}}, {"method": "PBE", "program": "our DFT code", "values": {"formation energy": -0.485}, "vCPU_hours": 0.081, "longest_run": "Our DFT code, PBE single point (12 atoms, 216 k-points, spin-polarised, light settings): 9 s on 4 vCPUs (AMD EPYC)"}, {"method": "PBEsol", "program": "our DFT code", "values": {"formation energy": -0.492}, "vCPU_hours": 0.083, "longest_run": "Our DFT code, PBEsol single point (12 atoms, 256 k-points, spin-polarised, light settings): 10 s on 4 vCPUs (Intel Xeon)"}, {"method": "PBEsol", "program": "VASP 6.6.1", "values": {"formation energy": -0.491}}, {"method": "revPBE", "program": "our DFT code", "notes": ["Its formation energy is from hcp Sc (space group P6_3/mmc, ferromagnetic in revPBE, unlike the real metal) and fcc Al (space group Fm-3m)."], "values": {"formation energy": -0.478}, "vCPU_hours": 0.086, "longest_run": "Our DFT code, revPBE single point (12 atoms, 216 k-points, spin-polarised, light settings): 9 s on 4 vCPUs (AMD EPYC)"}, {"method": "RPBE", "program": "our DFT code", "notes": ["Its formation energy is from hcp Sc (space group P6_3/mmc, ferromagnetic in RPBE, unlike the real metal) and fcc Al (space group Fm-3m)."], "values": {"formation energy": -0.475}, "vCPU_hours": 0.083, "longest_run": "Our DFT code, RPBE single point (12 atoms, 216 k-points, spin-polarised, light settings): 12 s on 4 vCPUs (Intel Xeon)"}], "GGAs with dispersion forces": [{"method": "BEEF-vdW", "program": "VASP 6.6.1", "notes": ["Its formation energy is from hcp Sc (space group P6_3/mmc, ferromagnetic in BEEF-vdW, unlike the real metal) and fcc Al (space group Fm-3m)."], "values": {"formation energy": -0.488}}, {"method": "optB86b-vdW", "program": "VASP 6.6.1", "values": {"formation energy": -0.499}}, {"method": "optB88-vdW", "program": "VASP 6.6.1", "values": {"formation energy": -0.505}}, {"method": "PBE+D3", "program": "our DFT code", "values": {"formation energy": -0.503}, "vCPU_hours": 0.083, "longest_run": "Our DFT code, PBE+D3 single point (12 atoms, 256 k-points, spin-polarised, light settings): 8 s on 4 vCPUs (AMD EPYC)"}, {"method": "rev-vdW-DF2", "program": "VASP 6.6.1", "values": {"formation energy": -0.495}}, {"method": "revPBE+D3", "program": "our DFT code", "values": {"formation energy": -0.51}, "vCPU_hours": 0.086, "longest_run": "Our DFT code, revPBE+D3 single point (12 atoms, 216 k-points, spin-polarised, light settings): 9 s on 4 vCPUs (AMD EPYC)"}, {"method": "rVV10", "program": "VASP 6.6.1", "values": {"formation energy": -0.479}}, {"method": "vdW-DF-cx", "program": "VASP 6.6.1", "values": {"formation energy": -0.496}}, {"method": "vdW-DF2", "program": "VASP 6.6.1", "values": {"formation energy": -0.48}}, {"method": "vdW-DF3-opt2", "program": "VASP 6.6.1", "values": {"formation energy": -0.496}}, {"method": "BEEF-vdW, with its ensemble's spread", "program": "VASP 6.6.1", "relaxed_again_from": "r²SCAN", "uncertainty_of_the_calculation": {"formation energy": 0.03}, "values": {"formation energy": -0.488}}], "meta-GGAs": [{"method": "LAK", "program": "VASP 6.6.1", "notes": ["Its formation energy is from hcp Sc (space group P6_3/mmc, ferromagnetic in LAK, unlike the real metal) and fcc Al (space group Fm-3m)."], "values": {"formation energy": -0.532}}, {"method": "MS2", "program": "VASP 6.6.1", "notes": ["Its formation energy is from hcp Sc (space group P6_3/mmc, ferromagnetic in MS2, unlike the real metal) and fcc Al (space group Fm-3m)."], "values": {"formation energy": -0.493}}, {"method": "revTPSS", "program": "VASP 6.6.1", "notes": ["In our tests this functional took one or more elements, which it isn't run on, to energies that seem too low by over 0.1 eV per atom. A compound could do the same."], "values": {"formation energy": -0.496}}, {"method": "r²SCAN", "program": "our DFT code", "notes": ["Its formation energy is from hcp Sc (space group P6_3/mmc, ferromagnetic in r²SCAN, unlike the real metal; the moments lower it by about 40 meV per atom) and fcc Al (space group Fm-3m)."], "values": {"formation energy": -0.531, "cohesive energy": 4.27}, "vCPU_hours": 0.13, "longest_run": "Our DFT code, r²SCAN single point (12 atoms, 256 k-points, spin-polarised, light settings): 12 s on 4 vCPUs (AMD EPYC)"}, {"method": "r²SCAN", "program": "VASP 6.6.1", "notes": ["Its formation energy is from hcp Sc (space group P6_3/mmc, ferromagnetic in r²SCAN, unlike the real metal; the moments lower it by about 40 meV per atom) and fcc Al (space group Fm-3m)."], "values": {"formation energy": -0.528, "cohesive energy": 4.27}}, {"method": "r²SCAN", "program": "ABINIT 10.8.3", "notes": ["Its formation energy is from hcp Sc (space group P6_3/mmc, ferromagnetic in r²SCAN, unlike the real metal; the moments lower it by about 40 meV per atom) and fcc Al (space group Fm-3m)."], "values": {"formation energy": -0.536}}, {"method": "r²SCAN+D3", "program": "our DFT code", "notes": ["Its formation energy is from hcp Sc (space group P6_3/mmc, ferromagnetic in r²SCAN+D3, unlike the real metal; the moments lower it by about 40 meV per atom) and fcc Al (space group Fm-3m)."], "values": {"formation energy": -0.54}, "vCPU_hours": 0.11, "longest_run": "Our DFT code, r²SCAN+D3 single point (12 atoms, 256 k-points, spin-polarised, light settings): 10 s on 4 vCPUs (Intel Xeon)"}, {"method": "r²SCAN+D4", "program": "our DFT code", "notes": ["Its formation energy is from hcp Sc (space group P6_3/mmc, ferromagnetic in r²SCAN+D4, unlike the real metal; the moments lower it by about 40 meV per atom) and fcc Al (space group Fm-3m)."], "values": {"formation energy": -0.533}, "vCPU_hours": 0.11, "longest_run": "Our DFT code, r²SCAN+D4 single point (12 atoms, 256 k-points, spin-polarised, light settings): 10 s on 4 vCPUs (Intel Xeon)"}, {"method": "r²SCAN+rVV10", "program": "our DFT code", "notes": ["Its formation energy is from hcp Sc (space group P6_3/mmc, ferromagnetic in r²SCAN+rVV10, unlike the real metal; the moments lower it by about 40 meV per atom) and fcc Al (space group Fm-3m)."], "values": {"formation energy": -0.533, "cohesive energy": 4.43}, "vCPU_hours": 0.16, "longest_run": "Our DFT code, r²SCAN+rVV10 single point (12 atoms, 256 k-points, spin-polarised, light settings): 12 s on 16 vCPUs (Intel Xeon)"}, {"method": "SCAN", "program": "VASP 6.6.1", "notes": ["Its formation energy is from hcp Sc (space group P6_3/mmc, ferromagnetic in SCAN, unlike the real metal) and fcc Al (space group Fm-3m)."], "values": {"formation energy": -0.507}}], "hybrid functionals": [{"method": "B3LYP", "program": "our DFT code", "notes": ["Its formation energy is from hcp Sc (space group P6_3/mmc, ferromagnetic in the lowest state that our search found in B3LYP, unlike the real metal) and fcc Al (space group Fm-3m)."], "values": {"formation energy": -0.542}, "vCPU_hours": 0.28, "longest_run": "Our DFT code, B3LYP relaxation (6 atoms, 5×5×5 k-mesh, 4 steps): 33 s on 16 vCPUs (Intel Xeon)"}, {"method": "HSE06", "program": "our DFT code", "notes": ["Its formation energy is from hcp Sc (space group P6_3/mmc, ferromagnetic in the lowest state that our search found in HSE06, unlike the real metal; the moments lower it by about 60 meV per atom) and fcc Al (space group Fm-3m)."], "values": {"formation energy": -0.518}, "vCPU_hours": 0.57, "longest_run": "Our DFT code, HSE06 relaxation (6 atoms, 5×5×5 k-mesh, 4 steps): 98 s on 16 vCPUs (Intel Xeon)"}, {"method": "HSE06", "program": "VASP 6.6.1", "notes": ["Its formation energy is from hcp Sc (space group P6_3/mmc, ferromagnetic in the lowest state that our search found in HSE06, unlike the real metal; the moments lower it by about 60 meV per atom) and fcc Al (space group Fm-3m)."], "values": {"formation energy": -0.523}}, {"method": "HSE06+D3", "program": "our DFT code", "notes": ["Its formation energy is from hcp Sc (space group P6_3/mmc, ferromagnetic in the lowest state that our search found in HSE06+D3, unlike the real metal; the moments lower it by about 60 meV per atom) and fcc Al (space group Fm-3m)."], "values": {"formation energy": -0.548}, "vCPU_hours": 0.26, "longest_run": "Our DFT code, HSE06+D3 relaxation (6 atoms, 5×5×5 k-mesh, 4 steps): 22 s on 16 vCPUs (AMD EPYC)"}, {"method": "HSEsol", "program": "our DFT code", "notes": ["Its formation energy is from hcp Sc (space group P6_3/mmc, ferromagnetic in the lowest state that our search found in HSEsol, unlike the real metal) and fcc Al (space group Fm-3m)."], "values": {"formation energy": -0.529}, "vCPU_hours": 0.25, "longest_run": "Our DFT code, HSEsol relaxation (6 atoms, 5×5×5 k-mesh, 4 steps): 27 s on 16 vCPUs (AMD EPYC)"}, {"method": "PBE0", "program": "our DFT code", "notes": ["Its formation energy is from hcp Sc (space group P6_3/mmc, ferromagnetic in the lowest state that our search found in PBE0, unlike the real metal) and fcc Al (space group Fm-3m)."], "values": {"formation energy": -0.528}, "vCPU_hours": 0.18, "longest_run": "Our DFT code, r²SCAN single point (12 atoms, 256 k-points, spin-polarised, light settings): 12 s on 4 vCPUs (AMD EPYC)"}, {"method": "r²SCAN0", "program": "our DFT code", "notes": ["Its formation energy is from hcp Sc (space group P6_3/mmc, ferromagnetic in the lowest state that our search found in r²SCAN0, unlike the real metal) and fcc Al (space group Fm-3m)."], "values": {"formation energy": -0.541}, "vCPU_hours": 0.31, "longest_run": "Our DFT code, r²SCAN0 relaxation (6 atoms, 5×5×5 k-mesh, 4 steps): 40 s on 16 vCPUs (AMD EPYC)"}, {"method": "r²SCANh", "program": "our DFT code", "notes": ["Its formation energy is from hcp Sc (space group P6_3/mmc, ferromagnetic in the lowest state that our search found in r²SCANh, unlike the real metal; the moments lower it by about 75 meV per atom) and fcc Al (space group Fm-3m)."], "values": {"formation energy": -0.537}, "vCPU_hours": 0.25, "longest_run": "Our DFT code, r²SCANh relaxation (6 atoms, 5×5×5 k-mesh, 3 steps): 27 s on 16 vCPUs (AMD EPYC)"}], "the RPA": [{"method": "RPA", "program": "VASP 6.6.1", "structure_from": "r²SCAN", "uncertainty_of_the_calculation": {"formation energy": 0.04, "cohesive energy": 0.1}, "notes": ["The RPA's orbitals, r²SCAN's and not PBEsol's, were chosen here partly because they matched measured energies and volumes slightly better, in tests that may have included this crystal."], "values": {"formation energy": -0.5, "cohesive energy": 3.96}}]}, "without_a_value": [{"methods": ["r²SCAN-L in VASP"], "why": "Our set-up doesn't run it."}, {"methods": ["OFR2 in VASP"], "why": "Our set-up doesn't run it."}, {"methods": ["AFQMC on cohesion, on r²SCAN in our DFT code"], "why": "Our set-up doesn't run it: As it's set up here, AFQMC walks closed shells at one k-point, so it takes only an insulator without moments, and this crystal isn't one."}, {"methods": ["diffusion Monte Carlo on cohesion, on r²SCAN in our DFT code"], "why": "Our set-up doesn't run it: As it's set up here, diffusion Monte Carlo takes only an insulator without moments, and this crystal isn't one."}]}